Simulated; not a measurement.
{"formula": "C20H16F8I4O4", "space_group": "P-1", "property": "refractive index and optical absorption", "method": {"name": "r²SCAN+rVV10 by independent particles, moved to HSE06's gap, without excitons, local fields, phonons or spin–orbit coupling", "program": "dft", "known_error": "In our tests on three crystals of molecules or rare-gas atoms the refractive index was 6 to 9% too high, partly because their relaxed cells are denser than the measured ones."}, "notes": ["Local fields, which are strong in a molecule or a molecular ion, would lower the index most along its bonds, and can halve the birefringence, though they hardly changed a carbonate's. If p, d or f levels of I form a band edge, spin–orbit coupling mixes them, which can brighten a weak or forbidden transition, though not one that parity forbids, and can shrink the spread between polarisations.", "The onsets rest on HSE06's gap, which is too narrow in such crystals, and leave out excitons, which lower a real edge and so take back much of that error, or reverse it. In our two tests, that gap lay 0.3 and 0.4 eV above the measured edge of absorption.", "Coordinates of k are in the reciprocal axes of the conventional cell.", "The remaining notes are on the crystal's structure and ground state.", "In a crystal of molecules, the gap in r²SCAN+rVV10 was typically 35 to 45% narrower than by G₀W₀ in our tests."], "structure": {"cell": {"a": 7.275, "b": 8.366, "c": 12.063, "alpha": 94.16, "beta": 104.38, "gamma": 112.35}, "sites": [["C", "2i", 0.029, 0.0947, 0.1051], ["C", "2i", 0.068, 0.0874, 0.9122], ["C", "2i", 0.097, 0.1814, 0.0195], ["C", "2i", 0.1305, 0.3287, 0.4911], ["C", "2i", 0.2173, 0.4539, 0.4148], ["C", "2i", 0.3513, 0.1771, 0.5389], ["C", "2i", 0.3748, 0.8225, 0.9674], ["C", "2i", 0.4099, 0.9111, 0.0775], ["C", "2i", 0.4151, 0.7575, 0.4196], ["C", "2i", 0.4651, 0.91, 0.8882], ["H", "2i", 0.0207, 0.2007, 0.4368], ["H", "2i", 0.0457, 0.3781, 0.5374], ["H", "2i", 0.0896, 0.4471, 0.3407], ["H", "2i", 0.2803, 0.0586, 0.574], ["H", "2i", 0.2965, 0.1424, 0.4436], ["H", "2i", 0.3269, 0.4196, 0.3812], ["H", "2i", 0.3559, 0.7044, 0.3261], ["H", "2i", 0.3714, 0.8672, 0.4343], ["O", "2i", 0.2915, 0.31, 0.5775], ["O", "2i", 0.3206, 0.6276, 0.4821], ["I", "2i", 0.165, 0.2113, 0.7802], ["I", "2i", 0.4114, 0.7765, 0.723], ["F", "2i", 0.0563, 0.1921, 0.2056], ["F", "2i", 0.1895, 0.3563, 0.0424], ["F", "2i", 0.2499, 0.6517, 0.9386], ["F", "2i", 0.3188, 0.8198, 0.1498]], "relaxed_in": "r²SCAN+rVV10", "starting_structure": "a measured one from the Crystallography Open Database"}, "values": {"refractive_index_at_long_wavelengths": 1.73, "electronic_permittivity": 2.99, "refractive_index_at_589_nm": 1.77, "refractive_index_at_589_nm_by_polarisation": {"at 22° from a": 1.58, "nearly perpendicular to the ac plane": 1.79, "at 7° from c": 1.91}, "birefringence_at_long_wavelengths": 0.301, "birefringence_at_589_nm": 0.338, "abbe_number": 27, "onset_of_direct_absorption_at_1_per_μm_eV": 4.86, "onset_above_band_gap_eV": 0.14, "onset_of_direct_absorption_at_10_per_μm_eV": 4.95, "direct_absorption_at_589_nm_per_μm": 0, "efficiency_of_an_ideal_solar_cell_0.5_μm_thick_by_direct_absorption_percent": 0.0}, "ground_state": {"method": "r²SCAN+rVV10", "program": "dft", "energy_above_hull_meV_per_atom": 377, "magnetic_order": "none"}, "notes_on_the_results": {"notes": ["Every transition is moved up by 0.95 eV, which makes the least direct gap 4.73 eV, as in HSE06. That is also its band gap, to within 0.02 eV.", "The transition across r²SCAN+rVV10's least direct gap, at the zone-boundary point k = (0, 0, 0.5), is forbidden or nearly so: its Kane energy 2|p|²/m is under 0.01 eV. The first transition at that point whose mean Kane energy is 1 eV or more lies 0.43 eV higher.", "Some polarisation reaches 1 per μm at 4.84 eV, and at 4.94 eV all of them do, a spread of 0.10 eV. The first polarisation lies at 12° from c and the last at 22° from a, 85° apart.", "Up to 12 eV, the mean ε₂, smoothed by 0.1 eV, has peaks of 4.9 at 5.2 eV, 1.2 at 7.2 eV, 2.6 at 8.0 eV and 5.1 at 9.2 eV.", "Spin–orbit coupling, which is left out, narrows the band gap by 0.06 eV, but hardly changes the least direct one.", "The remaining notes are on the crystal's structure and ground state.", "Its volume ends 7% smaller than in the measured structure from which it began. The calculation leaves out thermal and zero-point expansion."]}, "run_times": {"this_property": ["HSE06 single point with band energies (52 atoms, 12 k-points, bands at 7 k-points): 35 s on 32 vCPUs (Intel Xeon).", "r²SCAN+rVV10 single point with independent-particle optics (52 atoms, 32 k-points, 16-point k-mesh for the optics, 266 bands, k·p interpolation between the k-points): 74 s on 16 vCPUs (Intel Xeon).", "r²SCAN+rVV10 single point with independent-particle optics (52 atoms, 32 k-points, 1 k-point for the optics, 85 empty bands): 61 s on 16 vCPUs (Intel Xeon).", "Together these used 55 vCPU-minutes."]}}